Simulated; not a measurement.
{"formula": "Cu4AuBi", "space_group": "F-43m", "property": "electric field gradients and quadrupole couplings", "method": {"name": "r²SCAN", "program": "dft", "known_error": "In our tests on 74 crystals, 83 quadrupole couplings of various elements lay typically 10% from the measured ones, and within 25% four times in five, though small ones can be far off."}, "notes": ["The gradients are for atoms at rest. Vzz is the tensor's principal value of largest size. A coupling is the size of eQVzz/h, for the isotope's tabulated quadrupole moment Q (Stone, IAEA, INDC(NDS)-0833, 2021).", "Spin–orbit coupling is left out, which can move the gradients at and beside Au and Bi. In our tests it moved some heavy elements' by next to nothing, and Bi's in Bi₂Se₃ by over half."], "structure": {"cell": {"a": 7.114}, "sites": [["Cu", "16e", 0.6258, 0.6258, 0.6258], ["Au", "4a", 0, 0, 0], ["Bi", "4c", 0.25, 0.25, 0.25]], "relaxed_in": "r²SCAN", "starting_structure": "a calculated one from the Alexandria database"}, "values": {"sites": {"Cu": {"Vzz_1e21_V_per_m2": -5.23, "asymmetry": 0.0, "Vzz_axis": "along ⟨111⟩", "isotope": "63Cu", "quadrupole_coupling_size_MHz": 27.8, "highest_NQR_line_MHz": 13.9}, "Au": {"Vzz_1e21_V_per_m2": 0.0}, "Bi": {"Vzz_1e21_V_per_m2": 0.0}}}, "ground_state": {"method": "r²SCAN", "program": "dft", "energy_above_hull_meV_per_atom": 151, "magnetic_order": "none"}, "notes_on_the_results": {"notes": ["Among the atoms of Cu, Vzz lies along 4 different directions.", "By Löwdin's projections, Cu's d orbitals hold 9.80 electrons, and dxy + dx²−y² − (dxz + dyz)/2 − dz² is +0.01, with z along the axis of Vzz. These counts move charge from anions to cations, so they compare only between sites with like neighbours, and to about 0.03 electron. A positive imbalance makes Vzz more positive, but uneven p orbitals, which aren't counted, often outweigh it."]}, "run_times": {"this_property": ["r²SCAN single point with electric field gradients, 2 runs (6 atoms): 26 s (13×13×13 k-mesh) and 53 s (16×16×16 k-mesh) on 4 vCPUs (Intel Xeon).", "r²SCAN single point (6 atoms, 1,024 k-points): 25 s on 4 vCPUs (Intel Xeon).", "Together these used 6.9 vCPU-minutes."]}}